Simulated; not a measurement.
{"formula": "Cu2CoSnS4", "space_group": "I-42m", "property": "the optical frequencies, with the atoms that move in each", "method": {"name": "lattice dynamics at Γ, starting from the crystal as relaxed in HSE06", "program": "our DFT code", "run_in": "HSE06", "as_run": ["Our DFT code calculated the vibrations at Γ by perturbation theory in HSE06, for the relaxed crystal, in its magnetic order and averaged over that order's domains. The force constants come from a coarser k-mesh than usual, on which soft polar vibrations come out too soft."], "in_general": "The harmonic frequencies at the zone centre of the primitive cell are calculated in the ground state's own method and magnetic order, for a metal or an insulator. They leave out the longitudinal shift, anharmonicity and the rest of the zone, so they can't show that a crystal is stable. Against 15 or more crystals' measurements, r²SCAN's and HSE06's highest frequency was typically 2 or 3% off, more if soft. Our DFT code gives the force constants, or VASP the forces on displaced atoms, from which our own scripts take them. The scripts impose the crystal's symmetry and the acoustic sum rule, and find the modes."}, "notes": ["Our DFT code calculated the vibrations at Γ by perturbation theory in HSE06, for the relaxed crystal, in its magnetic order and averaged over that order's domains. The force constants come from a coarser k-mesh than usual, on which soft polar vibrations come out too soft."], "structure": {"cell": {"a": 5.418, "c": 10.884}, "sites": [["Cu", "4d", 0, 0.5, 0.25], ["Co", "2a", 0, 0, 0], ["Sn", "2b", 0, 0, 0.5], ["S", "8i", 0.2428, 0.2428, 0.1295]], "relaxed_in": "HSE06", "starting_structure": "a measured one from the Crystallography Open Database"}, "values": {"lowest_optical_vibration_at_Γ_in_cm⁻¹": 81, "highest_vibration_at_Γ_without_the_longitudinal_shift_in_cm⁻¹": 354}, "notes_on_the_results": {"notes": ["Optical vibrations at Γ in cm⁻¹, each with the element that has the largest share of its kinetic energy: 81 (×2, 51% Cu), 83 (91% Cu), 105 (×2, 74% Cu), 111 (43% Sn), 150 (69% Cu), 170 (×2, 41% Co), 241 (×2, 76% S), 267 (100% S), 296 (100% S), 297 (×2, 76% S), 297 (91% S), 317 (59% S), 329 (100% S), 343 (×2, 82% S), 354 (85% S). In a polar crystal these are the transverse frequencies.", "Each element's frequency in cm⁻¹, if one of its atoms moved in every primitive cell, all in step, with the other atoms held, as a root mean square over sites and directions: Cu 125, Co 195, Sn 175 and S 281. The root mean square of all the frequencies at Γ, with the three acoustic ones as zero, is 228 cm⁻¹."]}, "run_times": {"this_calculation": ["Our DFT code, HSE06 DFPT Γ-point phonons with their ground state (16 atoms, 15 k-points, spin-polarised): 2.6 h on 32 vCPUs (AMD EPYC)."]}}